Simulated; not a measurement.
{"formula": "Zn3BeTe4", "space_group": "P-43m", "property": "point defect", "of": {"defect": "Zn on Be's site"}, "method": {"name": "r²SCAN+rVV10 supercell at one k-point, searched from several starting structures in PBEsol, corrected for its size, and set against HSE06's band edges", "program": "VASP 6.6.1, with our DFT code for the band edges and the permittivity, and pydefect 0.10.1 for the correction"}, "notes": ["Charges from +2 to −2 were calculated, in a supercell of 48 atoms whose images lie 10.3 Å apart. There, at one mean-value k-point, away from Γ, VASP relaxed 14 defect structures with PBEsol, and then, with r²SCAN+rVV10, the best at each charge that the defect held. A relaxation stops, often at its first step in the second functional, once it is predicted to gain under 4 meV more in the first or 8 meV in the second, and that gain is counted. One that runs out of steps may have up to 50 meV left. The size correction (after Kumagai and Oba) uses a static permittivity of 9.8.", "An electron that might trap itself beside it wasn't sought. Only the nearest neighbours are listed, so longer bonds may be left out. HSE06 often makes so wide a gap too narrow, by a few tenths of an eV or, in the widest, by over 2 eV, so levels may lie further from one edge or both than is given, and one just inside the true gap may be missed. The edges' error also passes into the formation energies of charged states, and of those with a shallow or localised carrier.", "The remaining notes are on the crystal's structure and ground state.", "The gap in r²SCAN+rVV10 is typically 20 to 30% too narrow, by our tests.", "With spin–orbit coupling a gap in r²SCAN+rVV10 is usually too narrow, so it needn't be nearer the real one than the gap without."], "structure": {"cell": {"a": 5.972}, "sites": [["Zn", "3c", 0, 0.5, 0.5], ["Be", "1a", 0, 0, 0], ["Te", "4e", 0.2393, 0.2393, 0.2393]], "relaxed_in": "r²SCAN+rVV10", "starting_structure": "a calculated one, made by putting other elements into a structure from the Materials Project or the Crystallography Open Database and relaxing it with the learned potential PET-OMat"}, "values": {"host_band_gap_eV": 2.78, "stable_charges": [0], "transition_levels": [], "formation_energy_with_fermi_level_at_valence_band_top_eV": {"0": -0.08}, "formation_energy_with_fermi_level_in_mid_gap_eV": -0.08, "growth_for_these_energies": {"favours_the_defect": "most", "chemical_potentials_from_elements_at_0_K_eV": {"Zn": -0.15, "Be": 0.0}, "in_equilibrium_with": ["the phases into which the crystal would decompose, in its place", "solid BeTe from the Materials Project", "solid ZnTe from the Materials Project"]}}, "ground_state": {"method": "r²SCAN+rVV10", "program": "our DFT code", "energy_above_hull_meV_per_atom": 12, "magnetic_order": "none"}, "notes_on_the_results": {"notes": ["Aligned by the mean electrostatic potential, HSE06's valence-band top lies 0.26 eV below r²SCAN+rVV10's, and its conduction-band bottom 0.24 eV above r²SCAN+rVV10's, whose gap is 2.28 eV with the supercell's settings. These values leave out spin–orbit coupling, which narrows the ground state's gap by 0.28 eV. Unless it is said below, a deep level stays put while those edges move, so its depth changes by that edge's shift.", "The defect is neutral at every Fermi level, with no level in the gap.", "At a charge of 0, it has 4 Te at 2.63 Å, where Be had 4 Te at 2.48 Å.", "These energies put the crystal 12 meV per atom above its competing phases of other formulas, which is within the functional's error, so it is taken as level with them, which narrows the chemical potentials' range or fixes them.", "When neutral it costs about nothing, so it mixes freely with the host."], "on_the_method": {"known_error": "This sort of defect wasn't checked systematically, but donors' levels deeper than 0.1 eV were 0.4 eV from measured ones on average, and anion vacancies' 0.6 eV; formation energies were 0.5 eV off for Schottky and Frenkel pairs, nearly all in halides, and a like calculation of neutral oxygen vacancies was 0.8 eV off."}}, "run_times": {"this_property": ["Our DFT code, r²SCAN single point, 2 runs (8 atoms): 6 s (54 k-points) and 8 s (256 k-points) on 4 vCPUs (AMD EPYC).", "Our DFT code, r²SCAN single point with band energies, 2 runs (8 atoms, 54 k-points): 5 s (bands at 4 k-points) and 8 s (bands at 19 k-points) on 4 vCPUs (AMD EPYC).", "Our DFT code, HSE06 single point (8 atoms, 54 k-points): 18 s on 16 vCPUs (AMD EPYC).", "Our DFT code, r²SCAN single point with band energies (8 atoms, 5×5×5 k-mesh, bands at 4 k-points): 9 s on 4 vCPUs (AMD EPYC).", "Our DFT code, r²SCAN DFPT Γ-point phonons, permittivity and Born charges with their ground state (8 atoms, 5×5×5 k-mesh, further k-points of its own for the field's response): 93 s on 4 vCPUs (Intel Xeon Platinum 8124M).", "pydefect, finite-size charge corrections, 11 runs: 2 s each on 4 vCPUs (Intel Xeon), summing to 22 s.", "Its runs, timed or not, include those on the perfect crystal, and any on an element, but not those behind its hull of competing phases."]}}